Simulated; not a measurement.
{"formula": "CuCo3Pd2Se8", "space_group": "R3m", "property": "relaxed structure and formation energy", "method": {"name": "r²SCAN", "program": "dft", "known_error": "On compounds other than oxides and halides in our tests, it missed measured formation enthalpies by 0.06 eV per atom and volumes by 1.6% on average. Its competing phases and elements may have used any of our builds. Put on one zero, their energies agreed within 0.13 meV per atom in nine of ten, but about one magnetic run in fifty ended in another state."}, "notes": ["A learned potential took the relaxation's first steps, and DFT finished it. No distortion of lower symmetry was looked for, except any that an order of spins or orbitals brings, so the crystal may be unstable against one.", "The hull is built from a list of measured and predicted phases of these elements, in the same method. Most of those were relaxed by a learned potential and then loosely by DFT, which in a few left the potential's cell as it was.", "In our tests the cohesive energies of 22 transition metals missed by 0.4 eV per atom on average, and a compound carries its elements' errors in proportion.", "The states at the Fermi level are averaged over about 0.1 eV.", "A label such as Pd1 counts that element's sites, in the structure's order.", "Our list of phases has no other structure of this formula, so none was compared."], "structure": {"cell": {"a": 7.071, "c": 18.009}, "sites": [["Cu", "3a", 0, 0, 0], ["Co", "9b", 0.1664, 0.8336, 0.2052], ["Pd", "3a", 0, 0, 0.3716], ["Pd", "3a", 0, 0, 0.7437], ["Se", "3a", 0, 0, 0.1339], ["Se", "3a", 0, 0, 0.6072], ["Se", "9b", 0.1516, 0.8484, 0.4649], ["Se", "9b", 0.1788, 0.8212, 0.9462]], "relaxed_in": "r²SCAN", "before_relaxation": {"source": "a calculated one from the Alexandria database", "space_group": "R3m", "cell": {"a": 7.132, "c": 18.132}, "sites": [["Cu", "3a", 0, 0, 0], ["Co", "9b", 0.1664, 0.8336, 0.2053], ["Pd", "3a", 0, 0, 0.3718], ["Pd", "3a", 0, 0, 0.7437], ["Se", "3a", 0, 0, 0.1348], ["Se", "3a", 0, 0, 0.6065], ["Se", "9b", 0.1511, 0.8489, 0.4656], ["Se", "9b", 0.1794, 0.8206, 0.9456]]}}, "values": {"formation_energy_eV_per_atom": -0.348, "energy_above_hull_meV_per_atom": 16, "cohesive_energy_eV_per_atom": 3.67, "band_gap_eV": 0.0, "states_at_fermi_level_per_eV_per_atom": 0.49, "unenhanced_sommerfeld_coefficient_mJ_per_K2_per_mol_of_atoms": 1.15, "density_g_per_cm3": 6.93, "volume_Å3_per_atom": 18.57, "magnetic_order": "none", "dimensions_of_bonding": 3, "is_polar": true, "nearest_neighbours_Å": {"Co–Se": 2.36, "Cu–Se": 2.39, "Pd–Se": 2.43}, "neighbours": {"Cu": "4 Se (3 at 2.39 and 1 at 2.41 Å) [CuSe₄ tetrahedron, angles 105 to 114°]", "Co": "6 Se at 2.36 to 2.41 Å [CoSe₆ octahedron, angles 83 to 96°]", "Pd1": "6 Se (3 at 2.50 and 3 at 2.52 Å) [PdSe₆ octahedron, angles 80 to 99°]", "Pd2": "4 Se (3 at 2.43 and 1 at 2.46 Å) [PdSe₄ tetrahedron, angles 105 to 114°]", "Se1": "3 Co at 2.41 Å and 1 Cu at 2.41 Å", "Se2": "3 Co at 2.39 Å and 1 Pd at 2.46 Å", "Se3": "2 Co at 2.36 Å and 2 Pd at 2.43 and 2.50 Å", "Se4": "2 Co at 2.38 Å, 1 Cu at 2.39 Å and 1 Pd at 2.52 Å"}, "shortest_distances_of_other_pairs_Å": {"Co–Co": 3.53, "Co–Pd": 3.62}, "lowest_mixture_of_other_formulas": [{"formula": "CuCo2Se4", "space_group": "Fd-3m", "share_of_atoms": 0.5, "formation_energy_eV_per_atom": -0.361, "structure_is_by_analogy": true}, {"formula": "PdSe", "space_group": "P4_2/m", "share_of_atoms": 0.286, "formation_energy_eV_per_atom": -0.389, "structure_is_from": "the Materials Project"}, {"formula": "CoSe2", "space_group": "Pnnm", "share_of_atoms": 0.214, "formation_energy_eV_per_atom": -0.335, "structure_is_from": "the Materials Project"}], "energy_above_that_mixture_meV_per_atom": 16}, "notes_on_the_results": {"notes": ["Through its 4 Se, Cu shares corners with 9 Co and 3 Pd. Through its 6 Se, Co shares edges with 4 Co and 2 Pd, and corners with 3 Cu and 3 Pd. Through its 6 Se, Pd1 shares edges with 6 Co, and corners with 3 Cu and 3 Pd (Pd–Se–Pd 114°). Through its 4 Se, Pd2 shares corners with 9 Co and 3 Pd (Pd–Se–Pd 114°).", "The formation energy is relative to fcc Cu, ferromagnetic fcc Co (lower in r²SCAN than its usual form), fcc Pd (ferromagnetic in r²SCAN, unlike the real metal; the moments lower that metal by about 10 meV per Pd atom) and trigonal Se.", "No lower state came from starting with parallel or opposed spins."]}, "run_times": {"relaxation_and_ground_state": ["The learned potential PET-OMat, first guess at the structure, which DFT may not use (14 atoms): 11 s on 4 vCPUs (AMD EPYC).", "r²SCAN single point, 3 runs (14 atoms): from 23 s (50 k-points, spin-polarised) to 42 s (7×7×7 k-mesh) on 4 vCPUs, summing to 90 s.", "r²SCAN single point, 13 runs (spin-polarised, light settings): from 17 s (14 atoms, 6×6×6 k-mesh) to 1.8 min (28 atoms, 108 k-points) on 16 vCPUs, summing to 11 min.", "r²SCAN relaxation (14 atoms, 196 k-points, 5 steps): 17 s on 16 vCPUs (AMD EPYC).", "r²SCAN single point with band energies (14 atoms, 6×6×6 k-mesh, bands at 111 k-points): 33 s on 16 vCPUs (AMD EPYC).", "Together these used 3.3 vCPU-hours."]}}